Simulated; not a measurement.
{"formula": "GeSi7", "space_group": "P-43m", "property": "point defect", "of": {"defect": "C on Ge's site"}, "method": {"name": "HSE06 supercell at one k-point, with the atoms held where r²SCAN left them after a search in PBEsol, and corrected for its size", "program": "VASP 6.6.1, with our DFT code for the band gap and the permittivities, and pydefect 0.10.1 for the correction", "known_error": "This sort of defect wasn't checked systematically, but donors' levels deeper than 0.1 eV were 0.3 eV from measured ones on average, and anion vacancies' 0.5 eV."}, "notes": ["VASP then ran HSE06 on one of the defect's structures and on the perfect cell, with the atoms held. Those are the states that were stable in r²SCAN or might become so, and the hybrid hasn't tested any other charge. The valence-band top is the perfect cell's highest level, moved by r²SCAN's step from its k-point to the true top, and the gap of 1.0 eV is HSE06's by our DFT code.", "An electron that might trap itself beside it wasn't sought. Only the nearest neighbours are listed, so longer bonds may be left out."], "structure": {"cell": {"a": 5.469}, "sites": [["Ge", "1a", 0, 0, 0], ["Si", "3c", 0, 0.5, 0.5], ["Si", "4e", 0.2525, 0.2525, 0.2525]], "relaxed_in": "r²SCAN", "starting_structure": "a calculated one from the Materials Project"}, "values": {"host_band_gap_eV": 0.97, "stable_charges": [0], "transition_levels": []}, "ground_state": {"method": "r²SCAN", "program": "our DFT code", "energy_above_hull_meV_per_atom": 4, "magnetic_order": "none"}, "notes_on_the_results": {"notes": ["Charges from +2 to −2 were calculated, in a supercell of 48 atoms whose images lie 9.5 Å apart. There, at one mean-value k-point, away from Γ, VASP relaxed 14 defect structures with PBEsol, and then, with r²SCAN, the best at each charge that the defect held. A relaxation stops, often at its first step in the second functional, once it is predicted to gain under 4 meV more in the first or 8 meV in the second, and that gain is counted. One that runs out of steps may have up to 50 meV left. The size correction (after Kumagai and Oba) uses a static permittivity of 12.0.", "The defect is neutral at every Fermi level, with no level found in the gap. No positive state was found to be stable in the gap. No negative state was found to be stable in the gap.", "Counting from the valence-band top, the study from r²SCAN's energies, in the same gap, has no level in the gap.", "At a charge of 0, it has 4 Si at 2.01 Å, where Ge had 4 Si at 2.39 Å.", "The remaining notes are on the crystal's structure and ground state.", "At its size, the gap in r²SCAN is typically 20 to 40% too narrow, by our tests, and can be under half the real one."]}, "run_times": {"this_property": ["Our DFT code, r²SCAN single point (8 atoms, 54 k-points): 7 s on 4 vCPUs (Intel Xeon Platinum 8259CL).", "Our DFT code, HSE06 single point with band energies (8 atoms, 5×5×5 k-mesh, bands at 1 k-point): 12 s on 16 vCPUs (AMD EPYC).", "Our DFT code, r²SCAN single point with band energies (8 atoms, 108 k-points, bands at 4 k-points): 5 s on 4 vCPUs (AMD EPYC).", "Our DFT code, r²SCAN DFPT Γ-point phonons, permittivity and Born charges with their ground state (8 atoms, 256 k-points, further k-points of its own for the field's response): 77 s on 4 vCPUs (Intel Xeon 6975P-C).", "pydefect, finite-size charge corrections, 13 runs: 2 to 3 s each on 4 vCPUs (AMD EPYC), summing to 28 s.", "Its runs, timed or not, include those on the perfect crystal, and the semilocal search for the defect's structures."]}}